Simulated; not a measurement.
{"formula": "ZrAgSi", "space_group": "P-6m2", "property": "relaxed structure and formation energy", "method": {"name": "r²SCAN", "program": "dft", "known_error": "On alloys and other crystals with few anions or none in our tests, it missed measured formation enthalpies by 0.05 eV per atom and volumes by 1.5% on average. Its competing phases and elements may have used any of our builds. Put on one zero, their energies agreed within 0.13 meV per atom in nine of ten, but about one magnetic run in fifty ended in another state."}, "notes": ["The hull is built from a list of measured and predicted phases of these elements, in the same method. Most of those were relaxed by a learned potential and then loosely by DFT, which in a few left the potential's cell as it was.", "In our tests the cohesive energies of 22 transition metals missed by 0.4 eV per atom on average, and a compound carries its elements' errors in proportion.", "The states at the Fermi level are averaged over about 0.1 eV.", "The formation energy is relative to ω-Zr (lower in r²SCAN than its usual form), fcc Ag and diamond Si."], "caution": "Some of these results are doubtful; see the notes after them.", "values": {"formation_energy_eV_per_atom": -0.339, "energy_above_hull_meV_per_atom": 314, "cohesive_energy_eV_per_atom": 4.75, "band_gap_eV": 0.0, "states_at_fermi_level_per_eV_per_atom": 0.54, "unenhanced_sommerfeld_coefficient_mJ_per_K2_per_mol_of_atoms": 1.27, "density_g_per_cm3": 7.18, "volume_Å3_per_atom": 17.5, "magnetic_order": "none", "dimensions_of_bonding": 3, "is_polar": false, "nearest_neighbours_Å": {"Ag–Si": 2.5, "Zr–Ag": 2.98}, "neighbours": {"Zr": "6 Ag at 2.98 Å, 6 Si at 2.98 Å and 2 Zr at 3.23 Å", "Ag": "3 Si at 2.50 Å, 6 Zr at 2.98 Å and 2 Ag at 3.23 Å", "Si": "3 Ag at 2.50 Å and 6 Zr at 2.98 Å"}, "shortest_distances_of_other_pairs_Å": {"Si–Si": 3.23}, "lowest_mixture_of_other_formulas": [{"formula": "ZrSi", "space_group": "Cmcm", "share_of_atoms": 0.667, "formation_energy_eV_per_atom": -0.98, "structure_is_from": "the Materials Project"}, {"formula": "Ag", "share_of_atoms": 0.333}], "energy_above_that_mixture_meV_per_atom": 314}, "structure": {"cell": {"a": 4.332, "c": 3.23}, "sites": [["Zr", "1a", 0, 0, 0], ["Ag", "1d", "1/3", "2/3", 0.5], ["Si", "1f", "2/3", "1/3", 0.5]], "relaxed_in": "r²SCAN", "before_relaxation": {"source": "a guess, made by putting other elements into a known structure and scaling its cell", "space_group": "P-6m2", "cell": {"a": 4.012, "c": 3.922}, "sites": [["Zr", "1a", 0, 0, 0], ["Ag", "1d", "1/3", "2/3", 0.5], ["Si", "1f", "2/3", "1/3", 0.5]]}}, "notes_on_the_results": {"notes": ["DFT reaches this structure both by itself and after a learned potential has taken the relaxation's first steps. No distortion of lower symmetry was looked for, except any that an order of spins or orbitals brings, so the crystal may be unstable against one.", "The crystal's relaxation moved far from the starting structure.", "Another structure of this formula, one built by analogy with a form of ZrCuSi, in space group Pnma, lies 140 meV per atom below the crystal. That structure has a formation energy of −0.480 eV per atom and 17.5 Å³ per atom, and is listed with 12 atoms in its primitive cell. On its own mesh of k-points, that structure's gap is zero in r²SCAN.", "No lower state came from starting with parallel or opposed spins."]}, "run_times": {"relaxation_and_ground_state": ["The learned potential PET-MAD, first guess at the structure, which DFT may not use (3 atoms): 10 s on 4 vCPUs (Intel Xeon).", "r²SCAN single point, 10 runs: from 4 s (3 atoms, 704 k-points, light settings) to 20 s (6 atoms, 384 k-points, spin-polarised, light settings) on 4 vCPUs (AMD EPYC), summing to 92 s.", "r²SCAN relaxation, 3 runs (3 atoms): from 8 s (891 k-points, 5 steps) to 9 s (7×7×7 k-mesh, 9 steps) on 4 vCPUs (AMD EPYC), summing to 25 s.", "r²SCAN relaxation (3 atoms, 4,725 k-points, 4 steps): 10 s on 16 vCPUs (AMD EPYC).", "r²SCAN single point with band energies (3 atoms, 972 k-points, bands at 309 k-points): 8 s on 4 vCPUs (AMD EPYC).", "Together these used 12 vCPU-minutes."]}}